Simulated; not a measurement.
{"formula": "NiIn(BO3)2", "space_group": "P-1", "property": "surface energy and band edges", "of": {"face": "(1 -1 1)", "termination": "O, with O at 0.17 Å and NiInB2O2 at 0.91 Å beneath it as cut"}, "method": {"name": "r²SCAN+U (U = 2.4 eV on Ni) on a slab", "program": "dft"}, "notes": ["The cut breaks 5.8 In–O (2.13 Å) and 5.8 Ni–O (1.91 Å) bonds per nm², for the two new faces together.", "In the slab, the orbitals that have a U started from the crystal's own filling. The free atoms were slightly shaken. The outer ions' other fillings weren't searched, and one may lie lower.", "The slab is bare and stoichiometric. A learned potential (PET-OMat) chose its cut and starting positions, from which r²SCAN+U relaxed it.", "The remaining notes are on the crystal's structure and ground state.", "In our tests on oxides, the gap in r²SCAN with a U missed measured ones by 0.5 eV on average, and was about as often too wide as too narrow.", "r²SCAN+U can choose the wrong magnetic order, or give one to a crystal that really has none.", "With a U, an order of the d orbitals can distort a crystal far more than it really does."], "caution": "Some of these results are doubtful; see the notes after them.", "structure": {"cell": {"a": 4.61, "b": 4.672, "c": 5.579, "alpha": 90.05, "beta": 113.81, "gamma": 118.19}, "sites": [["Ni", "1a", 0, 0, 0], ["In", "1g", 0, 0.5, 0.5], ["B", "2i", 0.4955, 0.7519, 0.2261], ["O", "2i", 0.2046, 0.966, 0.7706], ["O", "2i", 0.2102, 0.7757, 0.2311], ["O", "2i", 0.4862, 0.4578, 0.2432]], "relaxed_in": "r²SCAN+U (U = 2.4 eV on Ni)", "starting_structure": "a calculated one from the Alexandria database", "slab": {"atoms": 80, "thickness_A": 10.9, "surface_cell": {"a": 4.77, "b": 14.55, "gamma": 87.9}}}, "values": {"surface_energy_J_per_m2": null, "ionisation_energy_eV": null, "electron_affinity_eV": null}, "ground_state": {"method": "r²SCAN+U", "program": "dft", "energy_above_hull_meV_per_atom": 58, "magnetic_order": "antiferromagnetic"}, "notes_on_the_results": {"notes": ["The slab, or the cell that it's set against, may not have kept the crystal's state of spins and orbitals, since the slab has under a quarter of that cell's gap. So its figures are unreliable, and none is given as a value.", "The remaining notes are on the crystal's structure and ground state.", "The crystal's relaxation began in space group R-3 with 10 atoms in the primitive cell, and didn't keep that symmetry."], "on_the_method": {"known_error": "None applies, since it gives no value."}}, "run_times": {"this_property": ["The learned potential PET-OMat, first guess at the structure, which DFT may not use (20 atoms): 13 s on 4 vCPUs (Intel Xeon).", "The learned potential PET-OMat, screening and relaxations of candidate slabs, 4 runs: from 77 s (at most 96 atoms, 1 face) to 8.6 min (at most 96 atoms, 11 faces) on 16 vCPUs, summing to 19 min.", "r²SCAN+U relaxation in a fixed cell, 11 runs (spin-polarised): from 50 s (20 atoms, 156 k-points, 6 steps) to 21 min (100 atoms, 35 k-points, cell with vacuum, 12 steps) on 16 vCPUs (AMD EPYC), summing to 50 min.", "r²SCAN+U single point, 14 runs (spin-polarised): from 16 s (20 atoms, 156 k-points) to 14 min (100 atoms, 70 k-points, cell with vacuum) on 16 vCPUs (AMD EPYC), summing to 43 min.", "HSE06 single point with band energies (20 atoms, 48 k-points, bands at 2 k-points, spin-polarised): 57 s on 16 vCPUs (AMD EPYC).", "r²SCAN+U single point with band energies, 3 runs (spin-polarised): from 8 s (20 atoms, 48 k-points, bands at 1 k-point) to 6.7 min (120 atoms, 16 k-points, bands at 20 k-points, cell with vacuum) on 16 vCPUs (AMD EPYC), summing to 7.0 min.", "HSE06 single point, unfinished (60 atoms, 12 k-points, spin-polarised, cell with vacuum): 6.3 h on 16 vCPUs (AMD EPYC).", "HSE06 single point (80 atoms, 4 k-points, spin-polarised, cell with vacuum): 64 min on 32 vCPUs (AMD EPYC).", "Together these used 166 vCPU-hours.", "These runs were for 3 cuts of its faces together."]}}